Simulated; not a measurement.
{"formula": "AgVI3", "space_group": "R-3", "property": "relaxed structure and formation energy", "method": {"name": "r²SCAN+U+rVV10 (U = 1 eV on V)", "program": "our DFT code", "known_error": "On oxides and halides with a U in our tests, it missed measured formation enthalpies by 0.03 eV per atom and volumes by 2% on average. Its competing phases and elements may have used any of our builds. Put on one zero, their energies agreed within 0.13 meV per atom in nine of ten, but about one magnetic run in fifty ended in another state."}, "notes": ["A learned potential took the relaxation's first steps, and DFT finished it. No distortion of lower symmetry was looked for, except any that an order of spins or orbitals brings, so the crystal may be unstable against one.", "The values with spin–orbit coupling rest on a further run, with no atom moved and the spins started along c. All the others leave it out. In our tests on six compounds, our DFT code and VASP differed by 0.01 eV per atom on average in the coupling's effect on the formation energy.", "The hull is built from a list of measured and predicted phases of these elements, in the same method. Most of those were relaxed by a learned potential and then loosely by DFT, which in a few left the potential's cell as it was.", "The energies of the metals with a U, and of O₂, F₂ and Cl₂, each have a shift that is fitted to measured formation enthalpies.", "The formation energy is relative to fcc Ag, V's fitted energy and solid I₂.", "Our list of phases has no other structure of this formula, so none was compared.", "In our tests on five chlorides and bromides, the gap in r²SCAN with a U was up to 1.5 eV too narrow.", "r²SCAN+U+rVV10 can choose the wrong magnetic order, or give one to a crystal that really has none."], "caution": "Some of these results are doubtful; see the notes after them.", "values": {"formation_energy_eV_per_atom": -0.548, "energy_above_hull_meV_per_atom": 24, "band_gap_eV": 2.59, "gap_is_direct": false, "least_direct_gap_eV": 2.66, "density_g_per_cm3": 5.61, "volume_Å3_per_atom": 31.96, "magnetic_order": "ferromagnetic", "kind_of_order_is_decided_in_this_method": false, "net_moment_μB_per_formula_unit": 3.0, "formation_energy_with_spin_orbit_eV_per_atom": -0.531, "band_gap_with_spin_orbit_eV": 2.56, "dimensions_of_bonding": 2, "is_polar": false, "nearest_neighbours_Å": {"Ag–I": 2.74, "V–I": 2.87}, "neighbours": {"Ag": "3 I at 2.74 Å and 1 Ag at 2.93 Å [AgI₃, with angles of 120°]", "V": "6 I (3 at 2.87 and 3 at 2.88 Å) [VI₆ octahedron, angles 84 to 97°]", "I": "1 Ag at 2.74 Å and 2 V at 2.87 and 2.88 Å"}, "lowest_mixture_of_other_formulas": [{"formula": "VI2", "space_group": "P-3m1", "share_of_atoms": 0.6, "formation_energy_eV_per_atom": -0.774, "structure_is_from": "the Materials Project"}, {"formula": "AgI", "space_group": "P6_3mc", "share_of_atoms": 0.4, "formation_energy_eV_per_atom": -0.269, "structure_is_from": "the Materials Project"}], "energy_above_that_mixture_meV_per_atom": 24}, "structure": {"cell": {"a": 7.399, "c": 20.223}, "sites": [["Ag", "6c", 0, 0, 0.0725], ["V", "6c", 0, 0, 0.3342], ["I", "18f", -0.0029, 0.3683, 0.0821]], "relaxed_in": "r²SCAN+U+rVV10 (U = 1 eV on V)", "before_relaxation": {"source": "a calculated one, made by putting other elements into a structure from the Materials Project or the Crystallography Open Database and relaxing it with the learned potential PET-OMat", "space_group": "R-3", "cell": {"a": 7.416, "c": 22.258}, "sites": [["Ag", "6c", 0, 0, 0.0676], ["V", "6c", 0, 0, 0.3334], ["I", "18f", 0, 0.3728, 0.0741]]}}, "notes_on_the_results": {"notes": ["Through its 3 I, Ag shares corners with 6 V. Through its 6 I, V shares edges with 3 V, and corners with 6 Ag.", "The strongest bonds, judged by their lengths, form layers, and the shortest contact between those is I–I at 4.16 Å.", "The magnetic order is undecided, since the lowest states are too close to rank with confidence.", "The gap depends on the order: in r²SCAN+U+rVV10 and on the same k-points, another state, with opposed spins and no net moment, has a gap that is 0.13 eV wider.", "Occupations of the d shells' natural orbitals, out of 1 for each spin, with U = 1 eV on V: V, majority 0.99 × 3, 0.20 × 2 and minority 0.13 × 2, 0.03 × 3.", "The band gap is indirect, from the zone-boundary point k = (0.5, 0, 0.5) to a point near k = (0.38, −0.29, 1.17). Both edges of the gap belong to the majority spin. The least direct gap within one spin lies at a point near k = (0.38, −0.14, 0.92). Here k is in the reciprocal axes of the conventional cell."]}, "run_times": {"relaxation_and_ground_state": ["Our DFT code, r²SCAN+U+rVV10 single point, 14 runs: from 6 s (10 atoms, 32 k-points, spin-polarised, light settings) to 67 s (20 atoms, 16 k-points, spin-polarised, light settings) on 4 vCPUs, summing to 7.3 min.", "Our DFT code, r²SCAN+U+rVV10 single point (20 atoms, 16 k-points, spin-polarised, light settings): 14 s on 16 vCPUs (Intel Xeon 6975P-C).", "Our DFT code, r²SCAN+U+rVV10 single point (20 atoms, 32 k-points, spin-polarised, light settings): 3 s on one H100 GPU.", "Our DFT code, r²SCAN+U+rVV10 relaxation, 3 runs (10 atoms, spin-polarised): from 13 s (3×3×3 k-mesh, 2 steps) to 28 s (25 k-points, 7 steps) on 4 vCPUs, summing to 61 s.", "Our DFT code, r²SCAN+U+rVV10 relaxation (10 atoms, 128 k-points, spin-polarised, 2 steps): 3 s on one H100 GPU.", "Our DFT code, r²SCAN+U+rVV10 relaxation (20 atoms, 64 k-points, spin-polarised, 2 steps): 21 s on 16 vCPUs (Intel Xeon).", "Our DFT code, r²SCAN+U+rVV10 single point with band energies, 3 runs (10 atoms, spin-polarised): from 17 s (25 k-points, bands at 17 k-points) to 99 s (128 k-points, bands at 51 k-points) on 4 vCPUs (Intel Xeon), summing to 3.0 min.", "Our DFT code, r²SCAN+U+rVV10 single point with band energies (10 atoms, 128 k-points, bands at 15 k-points, spin-polarised): 15 s on 16 vCPUs (Intel Xeon).", "Our DFT code, r²SCAN+U+rVV10+SOC single point with band energies (10 atoms, 25 k-points, bands at 17 k-points): 3 s on one H100 GPU.", "Together these used 59 vCPU-minutes and 10 s of an H100."]}}